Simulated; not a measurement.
{"formula": "ZrRh0.25Co0.75P", "space_group": "Pnma", "property": "random alloy", "of": {"alloy": "ZrRh1-xCoxP", "x": 0.75}, "method": {"name": "r²SCAN on a special quasirandom cell of 60 atoms, at 0 K and without the entropy of mixing", "program": "The DFT code, and icet 4.0 for the arrangement", "known_error": "We have no test on such alloys, and in our tests on eight alloys of two metals, the mixing energy missed the measured or fitted one by 17 meV per atom on average, and by 48 in Cu–Au."}, "notes": ["Neither end member was found to have moments, and the cell was calculated without spin.", "r²SCAN puts the magnetic metals Cr, Fe and Co too low in energy beside many of their compounds, so one that has been made can seem unstable, most of all where that element is among its competing phases. In our tests, the formation energies of CoSb, Co₂P, Zr₂Co, HfCo₂, FeGe, FeSi and Cr₃Si lay about 0.1 to 0.2 eV per atom above measured ones, but those of Pt's alloys with Cr or Fe (CrPt₃, FePt, FePt₃ and Fe₃Pt) lay about as far below."], "structure": {"cell": {"a": 6.37, "b": 3.718, "c": 7.189}, "sites": [["Zr", "4c", 0.0203, 0.25, 0.183], [{"Rh": 0.25, "Co": 0.75}, "4c", 0.1387, 0.25, 0.5612], ["P", "4c", 0.2721, 0.25, 0.8852]], "relaxed_in": "r²SCAN", "starting_structure": "one between the relaxed ZrRhP and ZrCoP, both begun in the structure of ZrRhP, which is a calculated one from the Materials Project"}, "values": {"mixing_energy_meV_per_atom": 11.5, "interaction_parameter_eV_per_shared_site": 0.184, "formation_energy_eV_per_atom": -1.193, "density_g_per_cm3": 7.5, "volume_Å3_per_atom": 14.19, "volume_above_vegards_law_percent": 0.2}, "ground_state": {"method": "r²SCAN", "program": "dft", "energy_above_hull_meV_per_atom": 11}, "notes_on_the_results": {"notes": ["The mixing energy takes the end members on the cell's own k-points, and would be 11.5 meV per atom with them on their usual meshes. In our tests on small cells of metals, the k-points left errors of up to 4 meV per atom in the mixing energy.", "The structure is the supercell's average, in ZrRhP's symmetry, and the atoms lie up to 0.13 Å from its sites. A learned potential took the relaxation's first steps, and DFT finished it.", "The formation energy is relative to ω-Zr (lower in r²SCAN than its usual form), ferromagnetic fcc Co (lower in r²SCAN than its usual form), fcc Rh and black P (measured enthalpies usually start from red P or else from white P, which lies higher)."]}, "run_times": {"this_property": ["r²SCAN single point, 4 runs (12 atoms): from 10 s (168 k-points, light settings) to 15 s (168 k-points, spin-polarised, light settings) on 4 vCPUs (AMD EPYC), summing to 51 s.", "r²SCAN single point (12 atoms, 500 k-points): 8 s on 16 vCPUs (AMD EPYC).", "r²SCAN relaxation (12 atoms, 224 k-points, 6 steps): 11 s on 16 vCPUs (AMD EPYC).", "r²SCAN single point with band energies, 2 runs (12 atoms, 270 k-points): 11 s (bands at 222 k-points) and 25 s (bands at 694 k-points) on 16 vCPUs (AMD EPYC).", "r²SCAN single point with band energies, 2 runs (12 atoms, 270 k-points): 15 s (bands at 39 k-points) and 15 s (bands at 17 k-points) on 4 vCPUs (AMD EPYC).", "The learned potential PET-OMat, first guess at the structure, which DFT may not use (12 atoms): 10 s on 4 vCPUs (AMD EPYC).", "r²SCAN single point, 9 runs (12 atoms): from 7 s (224 k-points, light settings) to 28 s (192 k-points, spin-polarised, light settings) on 4 vCPUs (AMD EPYC), summing to 2.5 min.", "r²SCAN single point, 6 runs: from 10 s (12 atoms, 192 k-points, spin-polarised, light settings) to 2.5 min (60 atoms, 120 k-points) on 16 vCPUs (AMD EPYC), summing to 4.5 min.", "r²SCAN relaxation, 2 runs (5 steps): 10 s (12 atoms, 224 k-points) and 2.9 min (60 atoms, 48 k-points) on 16 vCPUs (AMD EPYC).", "r²SCAN single point with band energies, 2 runs (12 atoms, 270 k-points): 13 s (bands at 246 k-points) and 24 s (bands at 745 k-points) on 16 vCPUs (AMD EPYC).", "r²SCAN single point with band energies (12 atoms, 270 k-points, bands at 18 k-points): 17 s on 4 vCPUs (AMD EPYC).", "The learned potential PET-MAD, relaxations of the shaken end members, with the choice of their supercell, 2 runs: 31 s (60 atoms) and 45 s (120 atoms) on 4 vCPUs (AMD EPYC).", "HSE06 single point with band energies, 2 runs (12 atoms, 108 k-points, bands at 6 k-points): 33 to 36 s each on 16 vCPUs (AMD EPYC).", "icet and the learned potential PET-MAD, search for a special quasirandom structure, and its relaxation to start DFT from (60 atoms): 38 s on 4 vCPUs (AMD EPYC).", "Together these used 3.1 vCPU-hours.", "Its runs, timed or not, include those on its pure end members."]}}